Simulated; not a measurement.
{"material": "amorphous Sc₀.₇Ga₀.₃O₁.₅ on Si", "family": "amorphous insulators on silicon, germanium and other cubic channels", "design": {"channel": "Si", "host": "Sc", "guest": "Ga", "share": 0.3, "nitrogen": 0}, "what": "band alignment of amorphous Sc₀.₇Ga₀.₃O₁.₅ and Si(001), as the mean of 10 stacks", "method": "A stack is periodic, with two abrupt interfaces on Si(001), and has no native oxide, interlayer or hydrogen. No fixed charge is added. The insulator has just enough extra anions to take the electrons of the faces' cut bonds. The insulator was melted and quenched between the faces by the learned potential PET-MAD, with every mass set to 25 u, under restraints that keep the channel whole, its back bonds free of anions, the anions apart and the film unpolarised. Then r²SCAN relaxed it for up to about eight steps at one k-point, with the channel's inner planes held, and lined up the two sides by the potentials at their atoms. The insulator's edges are medians over 6 cells of the glass alone, which PET-MAD quenched and r²SCAN relaxed. They are from PBE0 with 1/ε∞ of exact exchange, in one snapshot of PET-MAD's zero-point and 300 K vibrations. The channel's edges are HSE06's at r²SCAN's lattice, with the valence edge raised as spin–orbit coupling raises r²SCAN's. The code is our DFT code, but for the channel's lattice and spin–orbit shift and the glass's ε∞, which are VASP's. VASP is version 6.6.1, in our patched build r9 for the channel, and our patched build r10 for the permittivity. Stacks and cells of the glass are tested by their structures, with limits of our own, and those that fail are left out of the means. A stack fails if no chain of bonds leads through its insulator, if it holds a molecule of N₂, or if it partly crystallised. A cell of the glass fails for either of the last two reasons, and also counts as partly crystallised if neighbouring cations' bond-order vectors q₆ overlap by over 0.5 on average. One with a bond between two anions is also run in r²SCAN on 2×2×2 k-points, and fails unless it has a gap of at least 0.5 eV there. Any that fail several tests are counted under only one. The method's own check against measurements was made without these tests. In 1 of the 6 cells of the glass that count, the relaxation stopped with a force of over 0.1 eV/Å left. The largest is 0.22 eV/Å. PET-MAD gives forces in two ways, as the gradient of its energy and by a quicker direct prediction, which needn't agree with it. The glass alone was quenched with the gradient. The stacks, and the glasses in the method's own check against measurements, were quenched with the direct forces. On average, the middles of the stacks' films are 93% as dense as the glass. In 1 of the 10 stacks that count, a cation is bonded to only a few of the film's anions, all on one side, and so may be reduced. In 1 of the 10 stacks that count, the potential bends inside the channel as if that had lost electrons to the film. The optical permittivity is from r²SCAN in VASP.", "check_against_measurements": {"summary": "This method failed its check, against internal photoemission from one group on 12 channels and photoemission from seven groups on silicon. Between channels, a change in the insulator's conduction edge over the channel's valence edge was 0.68 eV off (root mean square), where 0.5 was allowed and predicting no change gives 0.70. A change of insulator was 0.69 eV off for electrons, against 0.64, and 0.87 for holes, against 0.92. Without silica, both were about twice as far off as predicting no change. Against internal photoemission, the conduction edges of insulators other than silica lay 0.5 eV too low on silicon, on average, and 0.5 eV too high on germanium. Barriers for holes were 0.7 eV too high on average, and Al₂O₃'s and HfO₂'s on silicon 0.9 to 2.3 eV too high. Nine of the alloy channels weren't compared, SiGe among them. The channel's gap, which the barrier for electrons subtracts, is unchecked, as are the density, the permittivity and the bonds.", "properties": {}}, "caveats": ["The potential feels no long-range field, and it sets where the ions near the interface end up, and so the interface's dipole. Melting eight pairs again in r²SCAN moved their mean barriers by up to 0.7 eV, and the standard errors leave that out.", "A stack has a gap if r²SCAN gives it over 0.3 eV at its one k-point. The others are averaged in, and the mean is unsound if they are the majority.", "By our own rule, a cell is partly crystallised if its cations' strongest Bragg peak is over half a perfect crystal's. Glassy ones have 0.15 to 0.4 of it, and some lie between.", "The hybrid's gaps of these glasses can miss those of real films by about 2 eV either way. Silica's is 9.9 eV against a measured 8.9 (Afanas'ev and Stesmans, 2000)."], "against_photoemission": "This very pair wasn't compared. In the check's Sc₂O₃ on Si, the insulator's conduction edge over the channel's valence edge is 0.33 eV below one group's measured value, and the barrier for holes is 0.51 eV above what follows from that group's gap of the insulator. This design may miss by another amount.", "percent_of_stacks_with_a_gap": 80.0, "channel_gap_ev": 1.117, "values": {"electron_barrier_ev": 1.11, "hole_barrier_ev": 3.516, "insulator_gap_ev": 5.743, "density_g_cm3": 4.095, "optical_permittivity": 3.966}, "standard_errors_of_sampling": {"electron_barrier_ev": 0.117, "hole_barrier_ev": 0.106, "insulator_gap_ev": 0.065, "density_g_cm3": 0.025, "optical_permittivity": 0.031}, "standard_deviation_between_stacks_ev": 0.328, "with_the_glass_edges_from": {"r2scan": {"electron_barrier_ev": 0.479, "hole_barrier_ev": 2.541}, "hse06": {"electron_barrier_ev": 0.867, "hole_barrier_ev": 3.23}, "dielectric_dependent_pbe0_at_rest": {"electron_barrier_ev": 1.221, "hole_barrier_ev": 3.646}}, "tests_of_the_structures": {"stacks": {"calculated": 10, "passed": 10}, "cells_of_the_glass": {"calculated": 6, "passed": 6}}, "definitions": "The barrier for holes is the channel's valence edge less the insulator's, and that for electrons is the insulator's conduction edge less the channel's. By our own rule, the glass's valence edge passes over one filled level for every 20 anions, which in oxides usually puts it 0.2 to 0.7 eV under the highest, and with nitrogen can put it further. Its conduction edge passes over up to as many empty levels that are spread over fewer than ten atoms.", "run_times": ["r²SCAN and HSE06 on the channel's crystal in our DFT code (8 atoms): 26 s on 16 vCPUs (Intel Xeon).", "melt and quench of the insulator on the channel with PET-MAD, 10 runs (229 atoms): 503 to 1,464 s each on 16 vCPUs (AMD EPYC, Intel Xeon).", "r²SCAN relaxation of the stack in our DFT code, 10 runs (229 atoms): 102 to 337 s each on 16 vCPUs (AMD EPYC, Intel Xeon).", "melt, quench and vibrations of the glass with PET-MAD, on its energy's gradient, 6 runs (110 atoms): 4,168 to 4,472 s each on 4 vCPUs (AMD EPYC).", "r²SCAN relaxation of the glass in our DFT code, 6 runs (110 atoms): 102 to 1,292 s each on 16 vCPUs (AMD EPYC, Intel Xeon).", "levels of the glass in our DFT code, once with HSE06 and twice with dielectric-dependent PBE0, 6 runs (110 atoms): 238 to 646 s each on 16 vCPUs (AMD EPYC, Intel Xeon)."]}